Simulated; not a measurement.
{"property": "charge levels of a point defect", "host": "bixbyite Sc₂O₃", "formula": "Sc2O3", "space_group": "Ia-3", "defect": "N on a site of O", "symbol": "N_O", "method": "The defects' values and the gaps are calculated by DFT, and not measured. The main ones are the hybrid HSE06's, with PBE0's and r²SCAN's beside them where those were obtained. The program is the DFT code, a plane-wave PAW code, at 420 eV, with one mean-value k-point in each supercell. In every functional the cell is held at r²SCAN's lattice, and the host's sites and the distances between them are r²SCAN's. At each charge r²SCAN relaxed many starts in the small cell (sites, bonds made or broken, spins and random moves), and the best of those in the main cell. HSE06 then relaxed the best few at the charges that might be stable, with further starts where a carrier might settle on one atom. PBE0, whose gap is wider, relaxed HSE06's lowest states again. Charged cells have Kumagai and Oba's correction (Phys. Rev. B 89, 195205), by our own code, with the static permittivity. Band edges are the perfect crystal's in the same functional, a hybrid's from a coarse mesh plus r²SCAN's change to a fine one, and they aren't shifted to the measured gap. As a check of the size, r²SCAN's lowest structures were relaxed again in the large cell. There is no spin–orbit coupling, dispersion term or vibrational energy. Each run's spin is collinear and fixed. Open shells with no net spin were tried only on dangling bonds in a covalent crystal, or where some moments had turned over by themselves. Holes on separate anions were mostly tried only with parallel spins, so their net spin is undecided.", "known_error": "Against 60 measured levels of pairs, most of them in Si and none a deep one in an oxide, this method's HSE06 missed by 0.09 eV on average and by at most 0.42, so close levels or spins may be in the wrong order, and 14 of the 60 came out metastable or at or beyond a band's edge. Against 18 measured binding energies HSE06 missed by 0.21 eV on average and by at most 0.74, nearly always binding too strongly. Other functionals' values weren't checked against measurements. Levels in wide-gap oxides and nitrides are probably less sure, since they move with the share of exact exchange. The large cell moved about 95% of r²SCAN's levels and bindings by 0.09 eV or less, though it tends to move a layered host's further. Searching 61 defects again, with three times the random moves, found a lower state in HSE06 for 5 of them, by 0.2 to 0.5 eV, and at 7 of 183 stable charges.", "definitions": "Each charge has the lowest sites, shape and spin that were found for it, so a level may join states on unlike sites. Levels are thermodynamic. Stable charges, structures and unlabelled values are HSE06's. A level at or just beyond an edge is of a localised state, and may lie inside the real gap, above all where HSE06's is too narrow. Another functional's values are for the same charges, from its own valence band, and may lie outside its own gap. They're left out where no such state was obtained in it, or its lowest isn't counted. A state isn't counted if a carrier has over 30% of its weight spread on the far half of the atoms, so shallow, hydrogen-like levels are missing, and such a donor or acceptor shows as charged across the gap. Nor is one in which the host breaks down at an extreme charge, by joining its anions with more holes than the parts bring or by further atoms leaving their sites, though most that have a milder charge's shape do count, as do most pairs with v_O at +2. Such states weren't searched in full. A state's energy is its cell's less the perfect cell's, with its electrons exchanged at the valence band's top and no reservoir for its atoms. Its nearest atoms are in Å from its middle. An atom's moment is the spin in its share of the cell, which can be a neighbour's dangling bond's. A small v is a vacancy.", "band_gap_eV": {"HSE06": 5.7, "PBE0": 6.45, "r2SCAN": 4.44}, "stable_charges_in_HSE06": [4, 2, 0, -1], "charge_transition_levels": [{"transition": "(+4/+2)", "above_valence_band_eV": {"HSE06": 1.3, "PBE0": 1.68, "r2SCAN": 0.5, "r2SCAN_in_the_large_cell": 0.53}, "below_conduction_band_in_HSE06_eV": 4.39}, {"transition": "(+2/0)", "above_valence_band_eV": {"HSE06": 1.87, "PBE0": 2.25, "r2SCAN": 1.02, "r2SCAN_in_the_large_cell": 1.05}, "below_conduction_band_in_HSE06_eV": 3.83}, {"transition": "(0/-1)", "above_valence_band_eV": {"HSE06": 2.19, "PBE0": 2.58, "r2SCAN": 1.45, "r2SCAN_in_the_large_cell": 1.45}, "below_conduction_band_in_HSE06_eV": 3.51}], "levels_of_metastable_charges_between": [{"transition": "(+4/+3)", "above_valence_band_eV": {"HSE06": 1.45, "PBE0": 1.83, "r2SCAN": 0.55, "r2SCAN_in_the_large_cell": 0.59}, "below_conduction_band_in_HSE06_eV": 4.25}, {"transition": "(+3/+2)", "above_valence_band_eV": {"HSE06": 1.15, "PBE0": 1.53, "r2SCAN": 0.44, "r2SCAN_in_the_large_cell": 0.48}, "below_conduction_band_in_HSE06_eV": 4.54}, {"transition": "(+2/+1)", "above_valence_band_eV": {"HSE06": 1.87, "PBE0": 2.25, "r2SCAN": 1.09, "r2SCAN_in_the_large_cell": 1.11}, "below_conduction_band_in_HSE06_eV": 3.83}, {"transition": "(+1/0)", "above_valence_band_eV": {"HSE06": 1.87, "PBE0": 2.24, "r2SCAN": 0.96, "r2SCAN_in_the_large_cell": 0.99}, "below_conduction_band_in_HSE06_eV": 3.83}], "states": [{"method": "HSE06", "charge": 4, "stable_for_fermi_levels_eV": [0.0, 1.3], "net_spin_μB": 1, "structure": "One N lies between the sites, with 2 O at 1.34 Å and 4 Sc at 2.43 to 2.81 Å. A 4-fold site of O is empty, 1.98 Å from the N. Its largest moments, in μB, are 0.64 on N, 0.15 on O and 0.14 on O.", "energy_eV": {"HSE06": 180.244}, "of_which_Kumagai_Oba_correction_eV": 1.635, "nearest_atoms": ["N 0.52 -0.39 -0.75", "O 0.10 -1.50 -1.36", "O 1.61 0.06 -1.39", "Sc -1.82 -1.23 -0.16", "Sc 0.99 -0.85 1.99", "Sc 1.00 1.91 -0.15", "Sc -1.35 1.86 2.49", "O -0.15 0.34 3.23", "O -0.45 -2.12 1.17", "O -0.10 2.93 1.15", "Sc 0.89 -0.79 -3.30", "O 2.12 0.72 1.16", "O -2.58 0.40 -1.01", "O 2.30 -1.99 0.79"], "next_state_found": {"method": "HSE06", "higher_by_eV": {"HSE06": 0.25}, "net_spin_μB": 1, "structure": "One O lies between the sites, with 1 N at 1.32 Å, 3 Sc at 2.17 to 2.51 Å and 4 O at 2.18 to 2.77 Å. One N lies between the sites, with 2 O at 1.32 to 1.35 Å and 4 Sc at 2.30 to 2.85 Å. A 4-fold site of O is empty, 2.31 Å from the O and 1.39 Å from the N. A 4-fold site of O is empty, 1.06 Å from the O and 2.35 Å from the N. The two empty sites are 3.19 Å apart. Those two atoms are 1.32 Å apart. Its largest moments, in μB, are 0.58 on N, 0.20 on O and 0.13 on O."}}, {"method": "HSE06", "charge": 3, "stable_for_fermi_levels_eV": null, "net_spin_μB": 2, "structure": "One N lies 0.90 Å from a 4-fold site of O, with 1 O at 1.25 Å and 3 Sc at 2.27 to 2.55 Å. Of the host's other atoms, these have drawn apart: Sc–O from 2.16 to 3.06 Å. Its largest moments, in μB, are 1.26 on N and 0.53 on O.", "energy_eV": {"HSE06": 181.694}, "of_which_Kumagai_Oba_correction_eV": 0.939}, {"method": "HSE06", "charge": 2, "stable_for_fermi_levels_eV": [1.3, 1.87], "net_spin_μB": 1, "structure": "One N lies 0.76 Å from a 4-fold site of O, with 1 O at 1.36 Å and 3 Sc at 2.10 to 2.43 Å. Of the host's other atoms, these have drawn apart: Sc–O from 2.16 to 3.05 Å. Its largest moments, in μB, are 0.68 on N and 0.24 on O.", "energy_eV": {"HSE06": 182.846}, "of_which_Kumagai_Oba_correction_eV": 0.405, "nearest_atoms": ["N 0.00 0.00 0.00", "O 0.91 1.01 0.00", "Sc 0.44 0.52 -1.99", "Sc 0.50 -1.99 1.23", "Sc -2.08 0.23 1.24", "O -0.85 -0.99 2.51", "O -0.97 1.71 2.13", "O 1.87 -0.67 2.13"], "next_state_found": {"method": "HSE06", "higher_by_eV": {"HSE06": 0.41}, "net_spin_μB": 1, "structure": "One N lies 0.81 Å from a 4-fold site of O, with 1 O at 1.38 Å and 4 Sc at 2.08 to 2.79 Å. Of the host's other atoms, these have drawn apart: Sc–O from 2.12 to 2.76 Å. Its largest moments, in μB, are 0.70 on N and 0.20 on O."}}, {"method": "HSE06", "charge": 1, "stable_for_fermi_levels_eV": null, "net_spin_μB": 0, "structure": "One N lies 0.66 Å from a 4-fold site of O, with 1 O at 1.53 Å and 3 Sc at 2.06 to 2.24 Å. Of the host's other atoms, these have drawn apart: Sc–O from 2.16 to 3.01 Å.", "energy_eV": {"HSE06": 184.716}, "of_which_Kumagai_Oba_correction_eV": 0.095}, {"method": "HSE06", "charge": 0, "stable_for_fermi_levels_eV": [1.87, 2.19], "net_spin_μB": 1, "structure": "One N lies on a 4-fold site of O, with 4 Sc at 2.10 to 2.31 Å and 1 O at 2.73 Å. Its largest moments, in μB, are 0.81 on N.", "energy_eV": {"HSE06": 186.587}, "of_which_Kumagai_Oba_correction_eV": 0, "nearest_atoms": ["N 0.00 0.00 0.00", "Sc -1.63 0.91 -0.98", "Sc 1.30 -1.59 -0.63", "Sc 1.28 0.89 1.52", "Sc -1.24 -1.22 1.52", "O -0.05 1.84 -2.01", "O -0.13 -2.70 0.56", "O 2.68 -0.40 0.56", "O -2.72 -0.49 0.22", "O 0.30 -0.49 2.78"]}, {"method": "HSE06", "charge": -1, "stable_for_fermi_levels_eV": [2.19, 5.7], "net_spin_μB": 0, "structure": "One N lies on a 4-fold site of O, with 4 Sc at 2.04 to 2.10 Å.", "energy_eV": {"HSE06": 188.776}, "of_which_Kumagai_Oba_correction_eV": 0.104, "nearest_atoms": ["N 0.00 0.00 0.00", "Sc -1.49 0.92 -1.03", "Sc 1.25 0.92 1.35", "Sc 1.26 -1.47 -0.70", "Sc -1.14 -1.13 1.36", "O -0.11 -2.72 0.47", "O -2.75 -0.43 0.11", "O 0.35 -0.44 2.73", "O 2.73 -0.35 0.45", "O -0.01 1.92 -2.17"]}, {"method": "HSE06", "charge": -2, "stable_for_fermi_levels_eV": null, "net_spin_μB": 1, "structure": "One N lies on a 4-fold site of O, with 4 Sc at 2.03 to 2.12 Å. Its largest moments, in μB, are 0.15 on Sc.", "energy_eV": {"HSE06": 194.683}, "of_which_Kumagai_Oba_correction_eV": 0.367}, {"method": "HSE06", "charge": -3, "stable_for_fermi_levels_eV": null, "net_spin_μB": 0, "structure": "One N lies on a 4-fold site of O, with 4 Sc at 2.04 to 2.12 Å.", "energy_eV": {"HSE06": 200.578}, "of_which_Kumagai_Oba_correction_eV": 0.846}, {"method": "HSE06", "charge": -5, "stable_for_fermi_levels_eV": null, "net_spin_μB": 0, "structure": "One N lies on a 4-fold site of O, with 4 Sc at 2.01 to 2.10 Å.", "energy_eV": {"HSE06": 213.134}, "of_which_Kumagai_Oba_correction_eV": 2.243}], "search": {"charges_tried": [-5, -4, -3, -2, -1, 0, 1, 2, 3, 4, 5, 6, 7, 8], "r2SCAN_relaxations_in_the_small_cell": 826, "r2SCAN_relaxations_in_the_main_cell": 74, "HSE06_relaxations": 29}, "host_crystal": {"lattice": "relaxed in r²SCAN", "primitive_cell_Å": ["4.9176 4.9176 4.9176", "4.9176 -4.9176 -4.9176", "-4.9176 4.9176 -4.9176"], "atoms_Å": ["Sc 0.0000 0.0000 0.0000", "Sc 0.0000 4.9176 0.0000", "Sc 0.0000 0.0000 -4.9176", "Sc 4.9176 0.0000 0.0000", "Sc -2.1054 4.9176 -2.4588", "Sc 7.0231 0.0000 -2.4588", "Sc 2.1054 0.0000 -2.4588", "Sc 2.8122 4.9176 -2.4588", "Sc 2.4588 2.8122 0.0000", "Sc 2.4588 2.1054 -4.9176", "Sc 7.3764 2.1054 0.0000", "Sc -2.4588 2.8122 -4.9176", "Sc 0.0000 2.4588 -7.0231", "Sc 4.9176 2.4588 2.1054", "Sc 4.9176 2.4588 -2.8122", "Sc 0.0000 2.4588 -2.1054", "O 0.9392 1.3915 -3.6275", "O 3.9784 3.5261 -1.2901", "O -0.9392 3.5261 -3.6275", "O 5.8568 1.3915 -1.2901", "O 0.9392 8.4438 -1.2901", "O 3.9784 -3.5261 -3.6275", "O -0.9392 6.3091 -1.2901", "O 5.8568 -1.3915 -3.6275", "O 1.2901 5.8568 -3.5261", "O 3.6275 -0.9392 -1.3915", "O 1.2901 3.9784 -1.3915", "O 3.6275 0.9392 -3.5261", "O 3.6275 5.8568 3.5261", "O 1.2901 -0.9392 -8.4438", "O 3.6275 3.9784 1.3915", "O 1.2901 0.9392 -6.3091", "O 1.3915 6.2077 0.9392", "O 3.5261 -1.2901 -5.8568", "O 3.5261 6.2077 -0.9392", "O 1.3915 -1.2901 -3.9784", "O 3.5261 3.6275 -3.9784", "O 1.3915 1.2901 -0.9392", "O 1.3915 3.6275 -5.8568", "O 3.5261 1.2901 0.9392"], "static_permittivity_in_r2SCAN_xx_yy_zz": [15.6, 15.6, 15.6], "supercells": {"small": {"atoms": 80, "nearest_image_Å": 9.8}, "main": {"atoms": 160, "nearest_image_Å": 13.9, "matrix": [[1, 2, 1], [-2, -1, -1], [-1, 0, 1]], "k_point": [-0.02, -0.23, 0.5]}, "large": {"atoms": 320, "nearest_image_Å": 17}}}, "notes_on_the_results": {"notes_with_values_in_HSE06_unless_they_name_another_method": ["In HSE06 the host traps a hole by itself, 0.19 eV from the band's edge, so a further one that a defect holds no more than 0.05 eV deeper isn't counted."]}, "run_times": ["search of many r²SCAN relaxations, four at a time, in the small cell, 14 runs (80 atoms): 902 to 2,729 s each on 16 vCPUs (AMD EPYC).", "r²SCAN relaxation, in the main cell, 75 runs: 52 to 458 s each on 8 vCPUs (AMD EPYC).", "HSE06 band edges, in the primitive cell (40 atoms): 11 s on 32 vCPUs (AMD EPYC).", "r²SCAN band edges, in the primitive cell, 2 runs (40 atoms): 11 to 17 s each on 32 vCPUs (AMD EPYC).", "HSE06 relaxation, in the main cell, 30 runs: 6 to 28 s each on one H100.", "r²SCAN relaxation, in the large cell, 12 runs: 5 to 16 s each on one H100.", "PBE0 relaxation, in the main cell, 12 runs: 6 to 12 s each on one H100.", "PBE0 band edges, in the primitive cell (40 atoms): 13 s on 32 vCPUs (AMD EPYC)."]}